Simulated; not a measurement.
{"formula": "SmBiNi2O6", "space_group": "R3", "property": "Bader charges", "method": {"name": "r²SCAN+U (U = 2.4 eV on Ni), with Bader's analysis of the density", "program": "our DFT code", "known_error": "In our tests on ten compounds of lanthanides with 4f in the core, our DFT code's charge on the lanthanide was 0.03 to 0.08 e higher than VASP's, and no other element's differed by more."}, "notes": ["Sites are numbered by element in the order of the structure's list, and are given only where an element's atoms differ by 0.05 e or more.", "A Bader charge is not an oxidation state: in a salt it's usually smaller, and in an alloy it also counts how the atoms share the space.", "Our own script averages the atoms' charges, and gives any maximum of the density on a bond between two like atoms of a non-metal or metalloid to those atoms.", "The values leave out spin–orbit coupling.", "The remaining notes are on the crystal's structure and ground state.", "Sm is calculated as trivalent, with its 4f electrons held in the core, so their moment and levels are left out. Its PAW file is pslibrary's, regenerated with an added f projector that was set by agreement with VASP.", "Sm's empty 4f level may really lie below the conduction band, and narrow the gap.", "In our tests on oxides of divalent Mn or Ni, the gap in r²SCAN with a U was mostly too narrow, by up to 1.8 eV.", "The ground state's values with spin–orbit coupling are our DFT code's without it, plus the changes that VASP finds in r²SCAN+U, since our DFT code can't add it with our PAW files that hold 4f electrons in the core.", "r²SCAN+U can choose the wrong magnetic order, or give one to a crystal that really has none."], "values": {"mean_charges_e": {"Sm": 2.23, "Bi": 2.5, "Ni": 1.31, "O": -1.23}, "charges_of_unlike_sites_e": {"O1": -1.2, "O2": -1.25}, "mean_basin_volumes_Å3": {"Sm": 15.3, "Bi": 13.5, "Ni": 8.9, "O": 12.4}}, "structure": {"cell": {"a": 5.418, "c": 14.286}, "sites": [["Sm", "3a", 0, 0, 0], ["Bi", "3a", 0, 0, 0.4833], ["Ni", "3a", 0, 0, 0.2778], ["Ni", "3a", 0, 0, 0.7819], ["O", "9b", 0.0145, 0.3678, 0.5401], ["O", "9b", 0.0231, 0.6123, 0.0452]], "relaxed_in": "r²SCAN+U (U = 2.4 eV on Ni)", "starting_structure": "a calculated one from the Alexandria database"}, "ground_state": {"method": "r²SCAN+U", "program": "our DFT code", "energy_above_hull_meV_per_atom": 41, "magnetic_order_without_4f_moments": "ferrimagnetic"}, "notes_on_the_results": {"notes": ["The remaining notes are on the crystal's structure and ground state.", "Its opposed Ni moments are equal, as in an antiferromagnet, and it counts as ferrimagnetic only because no symmetry relates their sites."]}, "run_times": {"this_property": ["Our DFT code, r²SCAN+U single point with Bader charges (10 atoms, 7×7×7 k-mesh, spin-polarised): 68 s on 4 vCPUs (Intel Xeon)."]}}